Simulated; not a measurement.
{"formula": "Sr3ZnON2", "space_group": "P4/mmm", "property": "electric field gradients and quadrupole couplings", "method": {"name": "r²SCAN", "program": "dft", "known_error": "In our tests on 74 crystals, 83 quadrupole couplings of various elements lay typically 10% from the measured ones, and within 25% four times in five, though small ones can be far off."}, "notes": ["The gradients are for atoms at rest. Vzz is the tensor's principal value of largest size. A coupling is the size of eQVzz/h, for the isotope's tabulated quadrupole moment Q (Stone, IAEA, INDC(NDS)-0833, 2021). A site's number counts its element's sites in the structure's order.", "The remaining notes are on the crystal's structure and ground state.", "The gap in r²SCAN is typically 20 to 30% too narrow, by our tests."], "values": {"sites": {"Sr1": {"Vzz_1e21_V_per_m2": -4.54, "asymmetry": 0.0, "isotope": "87Sr", "quadrupole_coupling_size_MHz": 33.5, "highest_NQR_line_MHz": 5.58}, "Sr2": {"Vzz_1e21_V_per_m2": 10.7, "asymmetry": 0.0, "isotope": "87Sr", "quadrupole_coupling_size_MHz": 78.9, "highest_NQR_line_MHz": 13.2}, "Zn": {"Vzz_1e21_V_per_m2": -20.5, "asymmetry": 0.0, "isotope": "67Zn", "quadrupole_coupling_size_MHz": 60.4, "highest_NQR_line_MHz": 18.1}, "O": {"Vzz_1e21_V_per_m2": -2.2, "asymmetry": 0.0, "isotope": "17O", "quadrupole_coupling_size_MHz": 1.36, "highest_NQR_line_MHz": 0.409}, "N": {"Vzz_1e21_V_per_m2": 3.51, "asymmetry": 0.0, "Vzz_axis": "along c (towards a neighbouring Zn)", "isotope": "14N", "quadrupole_coupling_size_MHz": 1.74, "highest_NQR_line_MHz": 1.3}}}, "structure": {"cell": {"a": 3.802, "c": 8.908}, "sites": [["Sr", "1a", 0, 0, 0], ["Sr", "2h", 0.5, 0.5, 0.2751], ["Zn", "1b", 0, 0, 0.5], ["O", "1c", 0.5, 0.5, 0], ["N", "2g", 0, 0, 0.2952]], "relaxed_in": "r²SCAN", "starting_structure": "a calculated one, made by putting other elements into a structure from the Materials Project or the Crystallography Open Database and relaxing it with the learned potential PET-OMat"}, "ground_state": {"method": "r²SCAN", "program": "dft", "energy_above_hull_meV_per_atom": 10, "magnetic_order": "none"}, "notes_on_the_results": {"notes": ["By Löwdin's projections, N's p orbital along the axis of Vzz holds 1.37 electrons, and the two across it 1.50 each on average. These counts move charge from anions to cations, so they compare only between sites with like neighbours, and to about 0.03 electron. In our tests an imbalance of under 0.2 electron followed the gradient poorly."]}, "run_times": {"this_property": ["r²SCAN single point with electric field gradients (7 atoms, 294 k-points): 8 s on 4 vCPUs (AMD EPYC).", "r²SCAN single point (7 atoms, 294 k-points): 7 s on 4 vCPUs (AMD EPYC).", "Together these used 60 vCPU-seconds."]}}